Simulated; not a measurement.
{"material": "amorphous Ho₀.₇Si₀.₃O₁.₄₁N₀.₁₆ on Ge", "family": "amorphous insulators on silicon, germanium and other cubic channels", "design": {"channel": "Ge", "host": "Ho", "guest": "Si", "share": 0.3, "nitrogen": 0.1}, "what": "one periodic stack of amorphous Ho₀.₇Si₀.₃O₁.₄₁N₀.₁₆ and Ge(001), with two interfaces", "formula": "Ho35Ge88N9O85Si15", "method": "A stack is periodic, with two abrupt interfaces on Ge(001), and has no native oxide, interlayer, hydrogen or fixed charge. The insulator has just enough extra anions to take the electrons of the faces' cut bonds. The insulator was melted and quenched between the faces by the learned potential PET-MAD, with every mass set to 25 u, under restraints that keep the channel whole, its back bonds free of anions, the anions apart and the film unpolarised. Then r²SCAN relaxed it for up to about eight steps at one k-point, with the channel's inner planes held, and lined up the two sides by the potentials at their atoms. The insulator's edges are medians over 6 cells of the glass alone, which PET-MAD quenched and r²SCAN relaxed. They are from PBE0 with 1/ε∞ of exact exchange, in one snapshot of PET-MAD's zero-point and 300 K vibrations. The channel's edges are HSE06's at r²SCAN's lattice, with the valence edge raised as spin–orbit coupling raises r²SCAN's. The code is our DFT code, but for the channel's lattice and spin–orbit shift and the glass's ε∞, which are VASP's.", "check_against_measurements": {"summary": "This method failed its check, against internal photoemission from one group on 12 channels and photoemission from seven groups on silicon. Between channels, a change in the insulator's conduction edge over the channel's valence edge was 0.68 eV off (root mean square), where 0.5 was allowed and predicting no change gives 0.70. A change of insulator was 0.69 eV off for electrons, against 0.64, and 0.87 for holes, against 0.92. Without silica, both were about twice as far off as predicting no change. Against internal photoemission, the conduction edges of insulators other than silica lay 0.5 eV too low on silicon, on average, and 0.5 eV too high on germanium. Barriers for holes were 0.7 eV too high on average, and Al₂O₃'s and HfO₂'s on silicon 0.9 to 2.3 eV too high. Nine of the alloy channels weren't compared, SiGe among them. The channel's gap, which the barrier for electrons subtracts, is unchecked, as are the density, the permittivity and the bonds.", "properties": {}}, "known_limit": "Where our DFT code holds a lanthanide's 4f shell in the core, it uses pslibrary's PAW files with an added f projector. That projector was set by agreement with VASP, so a repeat in VASP isn't wholly independent.", "caveats": ["The potential feels no long-range field, and it sets where the ions near the interface end up, and so the interface's dipole. Melting eight pairs again in r²SCAN moved their mean barriers by up to 0.7 eV, and the standard errors leave that out.", "A stack has a gap if r²SCAN gives it over 0.3 eV at its one k-point. The others are averaged in, and the mean is unsound if they are the majority.", "The learned potential treated Ho as Y. DFT has Ho with its 4f shell in the core, so the edges leave out any 4f levels.", "By our own rule, a cell is partly crystallised if its cations' strongest Bragg peak is over half a perfect crystal's. Glassy ones have 0.15 to 0.4 of it, and some lie between.", "The hybrid's gaps of these glasses can miss those of real films by about 2 eV either way. Silica's is 9.9 eV against a measured 8.9 (Afanas'ev and Stesmans, 2000)."], "this_stack": {"electron_barrier_ev": 2.122, "hole_barrier_ev": 2.852, "r2scan_gap_at_one_k_point_ev": 0.447}, "mean_of_all_stacks": {"electron_barrier_ev": 2.569, "hole_barrier_ev": 2.404, "percent_with_a_gap": 90.0}, "partly_crystallised": false, "strongest_bragg_peak_of_the_cations": 0.281, "mean_atom_of_the_channel_faces": {"bonds_to_insulator_anions": 1.938, "bonds_to_insulator_cations": 0.0, "bonds_along_the_face": 0.0, "share_with_under_four_bonds": 0.062}, "largest_force_left_ev_angstrom": 0.068, "quench_ps": 13.8, "structure_from_learned_potential": {"lattice_angstrom": [[11.361, 0.0, 0.0], [0.0, 11.361, 0.0], [0.0, 0.0, 32.357]], "sites_fractional": [["Ge", 0.9929, 0.9661, 0.4446], ["Ge", 0.2478, 0.2694, 0.439], ["Ge", 0.0149, 0.5288, 0.4408], ["Ge", 0.247, 0.7245, 0.4441], ["Ge", 0.5178, 0.0347, 0.4462], ["Ge", 0.7338, 0.2381, 0.4454], ["Ge", 0.4785, 0.4499, 0.441], ["Ge", 0.7615, 0.7713, 0.4323], ["Ge", 0.121, 0.3859, 0.395], ["Ge", 0.3689, 0.1268, 0.3993], ["Ge", 0.1306, 0.8615, 0.3983], ["Ge", 0.3848, 0.6145, 0.3998], ["Ge", 0.6228, 0.3628, 0.3944], ["Ge", 0.8819, 0.1234, 0.4028], ["Ge", 0.6192, 0.8929, 0.3962], ["Ge", 0.8769, 0.6286, 0.3937], ["Ge", 0.9986, 0.2502, 0.3541], ["Ge", 0.2495, 0.9968, 0.3543], ["Ge", 0.0026, 0.7509, 0.3507], ["Ge", 0.2533, 0.5043, 0.3521], ["Ge", 0.4956, 0.242, 0.3511], ["Ge", 0.7547, 0.0077, 0.3531], ["Ge", 0.5006, 0.7513, 0.3542], ["Ge", 0.748, 0.4972, 0.3526], ["Ge", 0.125, 0.125, 0.3072], ["Ge", 0.375, 0.375, 0.3072], ["Ge", 0.125, 0.625, 0.3072], ["Ge", 0.375, 0.875, 0.3072], ["Ge", 0.625, 0.125, 0.3072], ["Ge", 0.875, 0.375, 0.3072], ["Ge", 0.625, 0.625, 0.3072], ["Ge", 0.875, 0.875, 0.3072], ["Ge", 0.0, 0.0, 0.2633], ["Ge", 0.25, 0.25, 0.2633], ["Ge", 0.0, 0.5, 0.2633], ["Ge", 0.25, 0.75, 0.2633], ["Ge", 0.5, 0.0, 0.2633], ["Ge", 0.75, 0.25, 0.2633], ["Ge", 0.5, 0.5, 0.2633], ["Ge", 0.75, 0.75, 0.2633], ["Ge", 0.125, 0.375, 0.2194], ["Ge", 0.375, 0.125, 0.2194], ["Ge", 0.125, 0.875, 0.2194], ["Ge", 0.375, 0.625, 0.2194], ["Ge", 0.625, 0.375, 0.2194], ["Ge", 0.875, 0.125, 0.2194], ["Ge", 0.625, 0.875, 0.2194], ["Ge", 0.875, 0.625, 0.2194], ["Ge", 0.0, 0.25, 0.1756], ["Ge", 0.25, 0.0, 0.1756], ["Ge", 0.0, 0.75, 0.1756], ["Ge", 0.25, 0.5, 0.1756], ["Ge", 0.5, 0.25, 0.1756], ["Ge", 0.75, 0.0, 0.1756], ["Ge", 0.5, 0.75, 0.1756], ["Ge", 0.75, 0.5, 0.1756], ["Ge", 0.125, 0.125, 0.1317], ["Ge", 0.375, 0.375, 0.1317], ["Ge", 0.125, 0.625, 0.1317], ["Ge", 0.375, 0.875, 0.1317], ["Ge", 0.625, 0.125, 0.1317], ["Ge", 0.875, 0.375, 0.1317], ["Ge", 0.625, 0.625, 0.1317], ["Ge", 0.875, 0.875, 0.1317], ["Ge", 0.002, 0.0002, 0.0856], ["Ge", 0.2542, 0.2491, 0.0853], ["Ge", 0.0017, 0.5029, 0.0859], ["Ge", 0.2491, 0.7502, 0.0892], ["Ge", 0.4998, 0.0026, 0.0912], ["Ge", 0.7559, 0.2504, 0.087], ["Ge", 0.5049, 0.4977, 0.086], ["Ge", 0.7546, 0.7487, 0.0843], ["Ge", 0.1389, 0.3893, 0.0418], ["Ge", 0.3964, 0.1292, 0.0439], ["Ge", 0.1382, 0.8793, 0.0435], ["Ge", 0.374, 0.6281, 0.0465], ["Ge", 0.6377, 0.3754, 0.0414], ["Ge", 0.8859, 0.1339, 0.0413], ["Ge", 0.6243, 0.8884, 0.0474], ["Ge", 0.8918, 0.6317, 0.037], ["Ge", 0.0086, 0.2745, 0.9974], ["Ge", 0.2887, 0.9837, 0.001], ["Ge", 0.0555, 0.7357, 0.9946], ["Ge", 0.2487, 0.5293, 0.9944], ["Ge", 0.5265, 0.243, 0.9953], ["Ge", 0.731, 0.0259, 0.0033], ["Ge", 0.4856, 0.7724, 0.0074], ["Ge", 0.785, 0.4817, 0.9946], ["O", 0.5736, 0.4552, 0.4826], ["Ho", 0.7291, 0.5261, 0.5075], ["Si", 0.2718, 0.6701, 0.6033], ["Ho", 0.5222, 0.8486, 0.7606], ["N", 0.341, 0.5409, 0.7234], ["O", 0.0715, 0.2488, 0.9474], ["O", 0.7189, 0.6729, 0.8507], ["O", 0.4913, 0.2246, 0.8259], ["Ho", 0.5025, 0.4426, 0.7551], ["Ho", 0.1138, 0.529, 0.5324], ["O", 0.9514, 0.4934, 0.4893], ["O", 0.0084, 0.0905, 0.6746], ["N", 0.7121, 0.4104, 0.7804], ["O", 0.1808, 0.0679, 0.5685], ["O", 0.0183, 0.8288, 0.9503], ["Ho", 0.1779, 0.4649, 0.6878], ["O", 0.1485, 0.2525, 0.7939], ["O", 0.7725, 0.2947, 0.4973], ["N", 0.1637, 0.6437, 0.9673], ["O", 0.6952, 0.9855, 0.7053], ["O", 0.1992, 0.1789, 0.7122], ["O", 0.0176, 0.639, 0.8524], ["O", 0.6606, 0.8902, 0.5422], ["O", 0.8033, 0.9704, 0.813], ["Si", 0.5881, 0.0289, 0.6739], ["O", 0.6294, 0.1338, 0.4642], ["Ho", 0.6944, 0.8701, 0.8588], ["N", 0.9437, 0.0145, 0.7503], ["O", 0.5742, 0.6757, 0.9803], ["Ho", 0.2963, 0.2439, 0.9423], ["O", 0.7856, 0.6596, 0.7147], ["O", 0.9964, 0.5303, 0.6822], ["Ho", 0.9941, 0.6726, 0.7326], ["O", 0.3385, 0.4977, 0.5473], ["Si", 0.2683, 0.6595, 0.7421], ["O", 0.3719, 0.9483, 0.5721], ["Ho", 0.2883, 0.328, 0.8287], ["N", 0.6149, 0.4868, 0.6923], ["O", 0.464, 0.9846, 0.6975], ["O", 0.8063, 0.918, 0.9733], ["O", 0.1405, 0.9412, 0.7175], ["O", 0.6771, 0.2026, 0.5686], ["O", 0.2604, 0.9332, 0.8844], ["O", 0.8537, 0.0839, 0.5269], ["O", 0.0562, 0.9759, 0.4956], ["O", 0.6994, 0.213, 0.8969], ["Ho", 0.8559, 0.6105, 0.8915], ["Si", 0.845, 0.6125, 0.5809], ["O", 0.3464, 0.7822, 0.7455], ["O", 0.4482, 0.2429, 0.7461], ["O", 0.8364, 0.8146, 0.9023], ["Ho", 0.6538, 0.3477, 0.8475], ["O", 0.8871, 0.3644, 0.9757], ["O", 0.3741, 0.8608, 0.9767], ["O", 0.5551, 0.6211, 0.5392], ["O", 0.5753, 0.0542, 0.7765], ["Ho", 0.3776, 0.1882, 0.6827], ["Si", 0.8991, 0.902, 0.9356], ["Ho", 0.0588, 0.1735, 0.5311], ["O", 0.3495, 0.0715, 0.7943], ["O", 0.0476, 0.9684, 0.8217], ["O", 0.2865, 0.0419, 0.6438], ["O", 0.9479, 0.8551, 0.6807], ["Ho", 0.1027, 0.0624, 0.8848], ["Si", 0.3042, 0.0584, 0.5943], ["O", 0.4155, 0.6606, 0.5996], ["Si", 0.4595, 0.5522, 0.5654], ["Ho", 0.1559, 0.078, 0.7733], ["Ho", 0.1888, 0.8827, 0.5374], ["Ho", 0.2706, 0.7593, 0.9151], ["Ho", 0.0279, 0.7397, 0.6217], ["O", 0.7614, 0.4927, 0.5802], ["O", 0.7418, 0.5277, 0.9444], ["O", 0.9951, 0.2136, 0.8595], ["Ho", 0.9866, 0.3545, 0.8119], ["O", 0.8711, 0.862, 0.4616], ["O", 0.5961, 0.0009, 0.895], ["O", 0.0141, 0.8558, 0.5707], ["O", 0.5033, 0.4508, 0.5986], ["O", 0.9992, 0.294, 0.7204], ["O", 0.2611, 0.1918, 0.8782], ["Ho", 0.4495, 0.5439, 0.6612], ["O", 0.1291, 0.3529, 0.5624], ["O", 0.1601, 0.2189, 0.4795], ["O", 0.4825, 0.9814, 0.4961], ["N", 0.5915, 0.6465, 0.7633], ["O", 0.8196, 0.6816, 0.5376], ["O", 0.8467, 0.4148, 0.8653], ["Ho", 0.8448, 0.4173, 0.7146], ["Ho", 0.8898, 0.2618, 0.9093], ["Ho", 0.4043, 0.0393, 0.8663], ["O", 0.5608, 0.4825, 0.8777], ["O", 0.1724, 0.6895, 0.7047], ["O", 0.3341, 0.4458, 0.9572], ["Ho", 0.5244, 0.5347, 0.9403], ["O", 0.1343, 0.622, 0.4659], ["O", 0.8226, 0.3414, 0.6525], ["Si", 0.0035, 0.9725, 0.7045], ["O", 0.9354, 0.5166, 0.7685], ["O", 0.6744, 0.6983, 0.4701], ["O", 0.5748, 0.1699, 0.6643], ["O", 0.438, 0.6774, 0.9076], ["Ho", 0.291, 0.8817, 0.6844], ["O", 0.2323, 0.7829, 0.6306], ["O", 0.6182, 0.9584, 0.6311], ["O", 0.2, 0.6921, 0.5612], ["O", 0.1123, 0.2992, 0.6497], ["O", 0.9357, 0.0303, 0.9177], ["O", 0.5808, 0.7263, 0.6834], ["O", 0.8249, 0.7131, 0.6177], ["O", 0.2376, 0.5476, 0.6275], ["N", 0.9886, 0.5725, 0.5856], ["Si", 0.9325, 0.9258, 0.7941], ["Si", 0.6041, 0.1259, 0.9202], ["Ho", 0.9692, 0.3895, 0.6116], ["O", 0.387, 0.1763, 0.5897], ["Ho", 0.8553, 0.881, 0.5316], ["O", 0.3128, 0.7894, 0.4886], ["Ho", 0.5585, 0.0341, 0.5634], ["O", 0.9043, 0.2714, 0.5632], ["O", 0.5215, 0.8353, 0.8266], ["O", 0.2366, 0.0694, 0.9599], ["Ho", 0.3005, 0.3534, 0.5928], ["Si", 0.6419, 0.624, 0.7136], ["O", 0.4681, 0.1715, 0.9144], ["N", 0.7631, 0.3007, 0.7764], ["Si", 0.7948, 0.2096, 0.5391], ["O", 0.915, 0.7864, 0.7825], ["Ho", 0.5334, 0.789, 0.5056], ["Ho", 0.7612, 0.104, 0.7608], ["Si", 0.1442, 0.6047, 0.8323], ["Ho", 0.6607, 0.3401, 0.6235], ["Si", 0.0754, 0.2134, 0.689], ["Ho", 0.4714, 0.6318, 0.8434], ["O", 0.1685, 0.6422, 0.7809], ["O", 0.3547, 0.3641, 0.6602], ["O", 0.2579, 0.6618, 0.8551], ["O", 0.4099, 0.4708, 0.811], ["Ho", 0.7438, 0.8222, 0.6642], ["N", 0.6339, 0.1229, 0.9727], ["O", 0.3576, 0.3648, 0.4608], ["Ho", 0.7743, 0.6124, 0.7909], ["Si", 0.4701, 0.1487, 0.7836], ["O", 0.1466, 0.46, 0.8336]]}, "structure_after_r2scan": {"lattice_angstrom": [[11.361, 0.0, 0.0], [0.0, 11.361, 0.0], [0.0, 0.0, 32.357]], "sites_fractional": [["Ge", 0.9815, 0.9667, 0.4427], ["Ge", 0.2422, 0.2718, 0.4392], ["Ge", 0.0072, 0.5296, 0.4404], ["Ge", 0.2349, 0.7252, 0.4432], ["Ge", 0.5099, 0.0313, 0.444], ["Ge", 0.7222, 0.2375, 0.4447], ["Ge", 0.473, 0.453, 0.4385], ["Ge", 0.7531, 0.772, 0.4313], ["Ge", 0.1161, 0.3869, 0.3952], ["Ge", 0.3618, 0.1276, 0.3992], ["Ge", 0.1223, 0.8631, 0.3976], ["Ge", 0.3769, 0.6178, 0.3998], ["Ge", 0.6177, 0.3643, 0.3933], ["Ge", 0.8754, 0.1269, 0.4033], ["Ge", 0.6148, 0.8927, 0.3944], ["Ge", 0.8711, 0.6298, 0.3935], ["Ge", 0.9967, 0.2496, 0.3536], ["Ge", 0.2469, 0.9959, 0.3534], ["Ge", 0.9997, 0.749, 0.3499], ["Ge", 0.2503, 0.5031, 0.3517], ["Ge", 0.493, 0.2397, 0.3506], ["Ge", 0.7534, 0.0077, 0.3525], ["Ge", 0.4976, 0.7493, 0.3532], ["Ge", 0.7462, 0.4959, 0.3517], ["Ge", 0.125, 0.125, 0.3072], ["Ge", 0.375, 0.375, 0.3072], ["Ge", 0.125, 0.625, 0.3072], ["Ge", 0.375, 0.875, 0.3072], ["Ge", 0.625, 0.125, 0.3072], ["Ge", 0.875, 0.375, 0.3072], ["Ge", 0.625, 0.625, 0.3072], ["Ge", 0.875, 0.875, 0.3072], ["Ge", 0.0, 0.0, 0.2633], ["Ge", 0.25, 0.25, 0.2633], ["Ge", 0.0, 0.5, 0.2633], ["Ge", 0.25, 0.75, 0.2633], ["Ge", 0.5, 0.0, 0.2633], ["Ge", 0.75, 0.25, 0.2633], ["Ge", 0.5, 0.5, 0.2633], ["Ge", 0.75, 0.75, 0.2633], ["Ge", 0.125, 0.375, 0.2194], ["Ge", 0.375, 0.125, 0.2194], ["Ge", 0.125, 0.875, 0.2194], ["Ge", 0.375, 0.625, 0.2194], ["Ge", 0.625, 0.375, 0.2194], ["Ge", 0.875, 0.125, 0.2194], ["Ge", 0.625, 0.875, 0.2194], ["Ge", 0.875, 0.625, 0.2194], ["Ge", 0.0, 0.25, 0.1756], ["Ge", 0.25, 0.0, 0.1756], ["Ge", 0.0, 0.75, 0.1756], ["Ge", 0.25, 0.5, 0.1756], ["Ge", 0.5, 0.25, 0.1756], ["Ge", 0.75, 0.0, 0.1756], ["Ge", 0.5, 0.75, 0.1756], ["Ge", 0.75, 0.5, 0.1756], ["Ge", 0.125, 0.125, 0.1317], ["Ge", 0.375, 0.375, 0.1317], ["Ge", 0.125, 0.625, 0.1317], ["Ge", 0.375, 0.875, 0.1317], ["Ge", 0.625, 0.125, 0.1317], ["Ge", 0.875, 0.375, 0.1317], ["Ge", 0.625, 0.625, 0.1317], ["Ge", 0.875, 0.875, 0.1317], ["Ge", 0.9999, 1.0, 0.0849], ["Ge", 0.2527, 0.2488, 0.0855], ["Ge", 0.9998, 0.5016, 0.0855], ["Ge", 0.2475, 0.7502, 0.0882], ["Ge", 0.501, 0.9996, 0.0913], ["Ge", 0.7553, 0.2511, 0.0864], ["Ge", 0.5035, 0.4976, 0.0859], ["Ge", 0.7532, 0.7484, 0.0841], ["Ge", 0.1334, 0.3846, 0.0405], ["Ge", 0.3946, 0.1272, 0.0454], ["Ge", 0.1317, 0.8761, 0.0413], ["Ge", 0.3719, 0.6254, 0.0451], ["Ge", 0.6279, 0.3679, 0.0407], ["Ge", 0.8778, 0.1293, 0.039], ["Ge", 0.6196, 0.8825, 0.0457], ["Ge", 0.8843, 0.6259, 0.0359], ["Ge", 0.9975, 0.2732, 0.9953], ["Ge", 0.2871, 0.9833, 0.0021], ["Ge", 0.0459, 0.7275, 0.9938], ["Ge", 0.2424, 0.5259, 0.9938], ["Ge", 0.5132, 0.2383, 0.9939], ["Ge", 0.7198, 0.0228, 0.0008], ["Ge", 0.4793, 0.7704, 0.0041], ["Ge", 0.7711, 0.4774, 0.9933], ["O", 0.5698, 0.4585, 0.4794], ["Ho", 0.7203, 0.5283, 0.507], ["Si", 0.2526, 0.672, 0.5993], ["Ho", 0.4878, 0.8337, 0.7599], ["N", 0.3103, 0.5337, 0.7186], ["O", 0.0573, 0.2493, 0.945], ["O", 0.6953, 0.6647, 0.8479], ["O", 0.4629, 0.2072, 0.8241], ["Ho", 0.4769, 0.4318, 0.7524], ["Ho", 0.0934, 0.5307, 0.5337], ["O", 0.9414, 0.4928, 0.4884], ["O", 0.9754, 0.0851, 0.6726], ["N", 0.6717, 0.4032, 0.778], ["O", 0.1633, 0.0721, 0.5652], ["O", 0.9927, 0.8011, 0.9477], ["Ho", 0.1512, 0.4682, 0.6793], ["O", 0.117, 0.2246, 0.7944], ["O", 0.7578, 0.2931, 0.4966], ["N", 0.1579, 0.6401, 0.9668], ["O", 0.6699, 0.9864, 0.7009], ["O", 0.1654, 0.1718, 0.711], ["O", 0.9938, 0.6269, 0.8503], ["O", 0.6465, 0.8893, 0.5409], ["O", 0.7746, 0.9546, 0.8104], ["Si", 0.5587, 0.0263, 0.6712], ["O", 0.6198, 0.131, 0.462], ["Ho", 0.6662, 0.8586, 0.8567], ["N", 0.9145, 0.9996, 0.7474], ["O", 0.5608, 0.6821, 0.9715], ["Ho", 0.2747, 0.2433, 0.9393], ["O", 0.7553, 0.6519, 0.7108], ["O", 0.9616, 0.5094, 0.6801], ["Ho", 0.9576, 0.6534, 0.729], ["O", 0.3238, 0.5005, 0.5434], ["Si", 0.234, 0.6504, 0.7373], ["O", 0.3518, 0.9491, 0.5689], ["Ho", 0.2577, 0.3138, 0.8243], ["N", 0.5829, 0.4772, 0.6888], ["O", 0.4363, 0.9816, 0.6949], ["O", 0.7931, 0.9128, 0.9711], ["O", 0.1121, 0.9323, 0.7112], ["O", 0.6575, 0.1985, 0.5676], ["O", 0.2341, 0.9276, 0.8826], ["O", 0.8383, 0.0849, 0.5263], ["O", 0.0448, 0.9819, 0.4928], ["O", 0.6816, 0.2077, 0.8945], ["Ho", 0.8312, 0.6044, 0.8882], ["Si", 0.8312, 0.6208, 0.5784], ["O", 0.3121, 0.7747, 0.74], ["O", 0.4152, 0.2303, 0.7449], ["O", 0.8098, 0.8056, 0.8997], ["Ho", 0.628, 0.3362, 0.8433], ["O", 0.875, 0.3628, 0.9744], ["O", 0.3689, 0.8624, 0.9768], ["O", 0.542, 0.6204, 0.5372], ["O", 0.5467, 0.0389, 0.7731], ["Ho", 0.3424, 0.1869, 0.6818], ["Si", 0.8818, 0.8862, 0.933], ["Ho", 0.0431, 0.183, 0.5305], ["O", 0.3216, 0.0542, 0.7921], ["O", 0.0196, 0.9562, 0.8177], ["O", 0.2656, 0.0448, 0.6402], ["O", 0.9154, 0.8509, 0.6761], ["Ho", 0.0733, 0.0578, 0.8761], ["Si", 0.2865, 0.0613, 0.5908], ["O", 0.3968, 0.6629, 0.5963], ["Si", 0.4434, 0.5543, 0.5631], ["Ho", 0.1313, 0.057, 0.7694], ["Ho", 0.1732, 0.8874, 0.5342], ["Ho", 0.2429, 0.7485, 0.9093], ["Ho", 0.0073, 0.7519, 0.6199], ["O", 0.7502, 0.5006, 0.5768], ["O", 0.7264, 0.5186, 0.9425], ["O", 0.9619, 0.2086, 0.8579], ["Ho", 0.9546, 0.3345, 0.8059], ["O", 0.86, 0.8651, 0.4606], ["O", 0.5718, 0.9974, 0.8914], ["O", 0.9998, 0.8611, 0.5678], ["O", 0.4827, 0.4514, 0.5965], ["O", 0.9556, 0.2715, 0.7244], ["O", 0.2386, 0.1863, 0.8761], ["Ho", 0.4223, 0.5434, 0.6588], ["O", 0.1122, 0.355, 0.5618], ["O", 0.1546, 0.2275, 0.4807], ["O", 0.4732, 0.9772, 0.4934], ["N", 0.5609, 0.6377, 0.7596], ["O", 0.8122, 0.6864, 0.534], ["O", 0.8204, 0.4117, 0.8623], ["Ho", 0.8063, 0.3978, 0.716], ["Ho", 0.8645, 0.2731, 0.9069], ["Ho", 0.378, 0.0398, 0.8666], ["O", 0.5396, 0.4762, 0.8745], ["O", 0.134, 0.6728, 0.7003], ["O", 0.324, 0.4422, 0.9556], ["Ho", 0.506, 0.5323, 0.9368], ["O", 0.1238, 0.6221, 0.4652], ["O", 0.7854, 0.3335, 0.6513], ["Si", 0.9727, 0.9647, 0.7011], ["O", 0.9008, 0.5036, 0.7657], ["O", 0.6646, 0.7013, 0.4691], ["O", 0.5414, 0.1679, 0.6619], ["O", 0.4087, 0.6662, 0.904], ["Ho", 0.2689, 0.8829, 0.6805], ["O", 0.2126, 0.7801, 0.6287], ["O", 0.5878, 0.9569, 0.628], ["O", 0.1819, 0.6973, 0.5573], ["O", 0.0687, 0.2985, 0.652], ["O", 0.931, 0.0081, 0.9145], ["O", 0.5521, 0.7156, 0.679], ["O", 0.8045, 0.7245, 0.6134], ["O", 0.2205, 0.5462, 0.6216], ["N", 0.9728, 0.5797, 0.5866], ["Si", 0.9034, 0.9106, 0.7905], ["Si", 0.585, 0.1212, 0.9177], ["Ho", 0.9316, 0.3957, 0.6141], ["O", 0.3725, 0.1759, 0.5848], ["Ho", 0.8406, 0.8852, 0.5301], ["O", 0.298, 0.7934, 0.487], ["Ho", 0.5404, 0.0315, 0.5618], ["O", 0.8855, 0.2738, 0.5633], ["O", 0.4947, 0.8163, 0.8243], ["O", 0.2379, 0.074, 0.9621], ["Ho", 0.289, 0.3535, 0.5869], ["Si", 0.6129, 0.6146, 0.7101], ["O", 0.4498, 0.1716, 0.9125], ["N", 0.7349, 0.2856, 0.7754], ["Si", 0.7778, 0.2094, 0.5393], ["O", 0.888, 0.7715, 0.7791], ["Ho", 0.5248, 0.7881, 0.5041], ["Ho", 0.7321, 0.0916, 0.7592], ["Si", 0.1159, 0.5906, 0.8277], ["Ho", 0.6205, 0.3254, 0.6265], ["Si", 0.0378, 0.2078, 0.6899], ["Ho", 0.442, 0.6164, 0.8408], ["O", 0.1371, 0.6341, 0.777], ["O", 0.3253, 0.3579, 0.6548], ["O", 0.2314, 0.6451, 0.8511], ["O", 0.3819, 0.4553, 0.8082], ["Ho", 0.7142, 0.8175, 0.6616], ["N", 0.6182, 0.1171, 0.9702], ["O", 0.3558, 0.3652, 0.4589], ["Ho", 0.7408, 0.5967, 0.7888], ["Si", 0.4412, 0.1329, 0.7814], ["O", 0.1166, 0.4456, 0.826]]}, "definitions": "The barrier for holes is the channel's valence edge less the insulator's, and that for electrons is the insulator's conduction edge less the channel's. By our own rule, the glass's valence edge passes over one filled level for every 20 anions, which in oxides usually puts it 0.2 to 0.7 eV under the highest, and with nitrogen can put it further. Its conduction edge passes over up to as many empty levels that are spread over fewer than ten atoms.", "run_times": ["r²SCAN and HSE06 on the channel's crystal in our DFT code (8 atoms): 44 s on 16 vCPUs (Intel Xeon).", "melt, quench and vibrations of the glass with PET-MAD, 6 runs (103 atoms): 984 to 1,941 s each on 4 vCPUs (AMD EPYC, Intel Xeon).", "r²SCAN relaxation of the glass in our DFT code, 6 runs (103 atoms): 131 to 362 s each on 16 vCPUs (AMD EPYC, Intel Xeon).", "levels of the glass in our DFT code, once with HSE06 and twice with dielectric-dependent PBE0, 6 runs (103 atoms): 192 to 350 s each on 16 vCPUs (AMD EPYC, Intel Xeon).", "melt and quench of the insulator on the channel with PET-MAD, 10 runs (232 atoms): 513 to 1,157 s each on 16 vCPUs (AMD EPYC, Intel Xeon).", "r²SCAN relaxation of the stack in our DFT code, 10 runs (232 atoms): 349 to 1,801 s each on 16 vCPUs (AMD EPYC, Intel Xeon)."]}